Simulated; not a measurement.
{"formula": "LiAl", "space_group": "Fd-3m", "property": "relaxed structure and ground state", "method": {"name": "revPBE+D3", "program": "dft", "in_general": "The crystal is relaxed with density functional theory in a plane-wave PAW code, using revPBE+D3, with spin. That is revPBE, a GGA functional, with the D3(BJ) correction for dispersion forces. DFT starts from a learned potential's guess (PET-MAD or PET-OMat) where that lies near the starting structure, and from the starting structure too where the guess goes far. A few collinear magnetic orders are tried wherever a moment survives, and the relaxation keeps the starting symmetry unless such an order lowers it. All this is at 0 K, for perfectly ordered crystals, without zero-point energy, spin–orbit coupling or a Hubbard U."}, "structure": {"origin_choice": 2, "cell": {"a": 6.171}, "sites": [["Li", "8a", 0.125, 0.125, 0.125], ["Al", "8b", 0.375, 0.375, 0.375]], "relaxed_in": "revPBE+D3", "starting_structure": "a calculated one from the Materials Project", "before_relaxation": {"space_group": "Fd-3m", "origin_choice": 2, "cell": {"a": 6.327}, "sites": [["Li", "8a", 0.125, 0.125, 0.125], ["Al", "8b", 0.375, 0.375, 0.375]]}}, "values": {"volume_Å3_per_atom": 14.69, "density_g_per_cm3": 1.92, "formation_energy_eV_per_atom": -0.209, "band_gap_eV": 0.0, "magnetic_order": "none"}, "notes_on_the_results": {"notes": ["Relaxed LiAl: space group Fd-3m, 4 atoms in the primitive cell, 14.69 Å³ per atom, 1.92 g/cm³", "Neighbours: Li has 4 Li at 2.67 Å and 10 Al (4 at 2.67 and 6 at 3.09 Å). Al has 10 Li (4 at 2.67 and 6 at 3.09 Å) and 4 Al at 2.67 Å.", "Formation energy: −0.209 eV per atom, from bcc Li (space group Im-3m) and fcc Al (space group Fm-3m).", "Magnetism: no moments survive from a start with parallel spins.", "Band gap (revPBE+D3): none, as the valence and conduction bands overlap, by at least 0.45 eV. The density of states at the Fermi level, averaged over about 0.1 eV, is 0.19 per eV per atom."]}, "run_times": {"this_calculation": ["revPBE+D3 single point, 3 runs (4 atoms): from 3 s (8×8×8 k-mesh, light settings) to 9 s (5×5×5 k-mesh, spin-polarised) on 4 vCPUs (Intel Xeon), summing to 18 s.", "revPBE+D3 relaxation, 2 runs (4 atoms, 5 steps): 7 s (9×9×9 k-mesh) and 19 s (15×15×15 k-mesh) on 4 vCPUs (Intel Xeon).", "revPBE+D3 single point with band energies, 4 runs (4 atoms, 9×9×9 k-mesh): from 6 s (bands at 26 k-points) to 9 s (bands at 377 k-points) on 4 vCPUs (Intel Xeon), summing to 29 s.", "s-dftd3, D3 dispersion energies at several volumes (4 atoms): 1 s on 4 vCPUs (Intel Xeon).", "Together these used 4.9 vCPU-minutes."]}}